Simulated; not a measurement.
{"series": "Adatoms at a B step (with a triangular microfacet) of Ti(0001)", "what_changes": "the adatom", "about": "These values are gathered from the members' own records, and the series may have further members that aren't given here. A pair of members is compared in the methods that have both. The methods disagree on it if two put it in opposite orders, each by more than any stated margin, and it's otherwise too close to tell if one is within that margin. Signs are counted likewise. A percentage is null where the mean size is within the margin. Agreement between methods doesn't show that they're right.", "quantities": [{"quantity": "barrier for hopping along the step's foot, in eV"}, {"quantity": "Ehrlich–Schwoebel barrier, by a hop, in eV", "methods_and_checks": ["Plane-wave PAW in the DFT code. Sites and paths were searched on a learned potential that was corrected to each member's first method, and were converged in every semilocal one, while any hybrid's values are single points. The steps lie only four to six rows apart, and wider terraces weren't tried. That, the slab's thinness and its k-mesh can each move a small value by a large part of itself. An Ehrlich–Schwoebel barrier is the descent's saddle less that of the terrace's hop. Against 5 measured barriers along steps, r²SCAN+rVV10's median error is 35% (0.27 eV), and against 10 measured Ehrlich–Schwoebel barriers it is 0.15 eV (120% of their mean size), with 0.68 eV the worst. PBEsol's are 39% and 136%, and RPBE's 30% and 98%. Always guessing the median measured value would err by 18% and 0.05 eV (44%), so both miss our marks. It was noticed afterwards that one measured descent probably counts from a trap at the step's brink. Counted so, r²SCAN+rVV10's median error falls to 0.10 eV (85%), which still misses. Real steps have kinks, at which descent can be easier."], "members": [{"member": "Mg", "note": "Its own record lists a doubt.", "PBEsol": 0.806, "RPBE": 0.619}, {"member": "Al", "note": "Its own record lists a doubt.", "PBEsol": 1.071, "RPBE": 0.842}, {"member": "Ti", "note": "Its own record lists a doubt.", "PBEsol": 1.253, "RPBE": 1.13}, {"member": "Cr", "note": "Its own record lists a doubt, and the adatom is only metastable on the surface.", "PBEsol": 1.398}, {"member": "Mn", "note": "Its own record lists a doubt, and the adatom is only metastable on the surface.", "PBEsol": 0.93, "RPBE": 1.426}, {"member": "Fe", "note": "Its own record lists a doubt, and the adatom is only metastable on the surface.", "PBEsol": 1.007, "RPBE": 1.042}, {"member": "Co", "PBEsol": 1.097, "RPBE": 1.098}, {"member": "Ni", "note": "Its own record lists a doubt.", "PBEsol": 1.124, "RPBE": 1.014}, {"member": "Cu", "PBEsol": 0.919, "RPBE": 0.619}, {"member": "Zn", "note": "Its own record lists a doubt.", "PBEsol": 0.666, "RPBE": 0.412}, {"member": "Zr", "PBEsol": 1.409, "RPBE": 1.392}, {"member": "Nb", "note": "Its own record lists a doubt, and the adatom is only metastable on the surface.", "PBEsol": 1.294, "RPBE": 1.317}, {"member": "Ru", "note": "Its own record lists a doubt.", "PBEsol": 1.243, "RPBE": 1.135}, {"member": "Rh", "note": "Its own record lists a doubt.", "PBEsol": 1.385, "RPBE": 1.149}, {"member": "Pd", "PBEsol": 1.118, "RPBE": 0.944}, {"member": "Ag", "note": "Its own record lists a doubt.", "PBEsol": 0.798, "RPBE": 0.5}, {"member": "Sn", "note": "Its own record lists a doubt, and the adatom is only metastable on the surface.", "PBEsol": 1.003, "RPBE": 0.93}, {"member": "Sb", "note": "Its own record lists a doubt.", "RPBE": 0.78}, {"member": "Hf", "note": "Its own record lists a doubt, and the adatom is only metastable on the surface.", "PBEsol": 1.507, "RPBE": 1.45}, {"member": "Ta", "note": "Its own record lists a doubt, and the adatom is only metastable on the surface.", "PBEsol": 1.307, "RPBE": 1.456}, {"member": "Ir", "PBEsol": 1.198}, {"member": "Pt", "note": "Its own record lists a doubt.", "PBEsol": 1.353, "RPBE": 1.028}, {"member": "Au", "note": "Its own record lists a doubt.", "PBEsol": 0.808, "RPBE": 0.419}, {"member": "Bi", "note": "Its own record lists a doubt.", "PBEsol": 0.933, "RPBE": 0.707}], "agreement": {"margin": 0.02, "all methods": {"on_each_member's_sign": {"agree": 22, "disagree": 0}, "on_each_pair's_order": {"agree": 171, "disagree": 26, "too_close_to_tell": 18}}, "RPBE against PBEsol": {"on_each_member's_sign": {"agree": 21, "disagree": 0}, "on_each_pair's_order": {"agree": 166, "disagree": 26, "too_close_to_tell": 18}, "mean_difference": -0.114, "mean_absolute_difference_as_percent_of_the_mean_size": 16.5, "mean_absolute_difference_in_changes_between_members_as_percent_of_their_mean_size": 76.6}}}, {"quantity": "Ehrlich–Schwoebel barrier, by exchange, in eV", "methods_and_checks": ["Plane-wave PAW in the DFT code. Sites and paths were searched on a learned potential that was corrected to each member's first method, and were converged in every semilocal one, while any hybrid's values are single points. The steps lie only four to six rows apart, and wider terraces weren't tried. That, the slab's thinness and its k-mesh can each move a small value by a large part of itself. An Ehrlich–Schwoebel barrier is the descent's saddle less that of the terrace's hop. Against 5 measured barriers along steps, r²SCAN+rVV10's median error is 35% (0.27 eV), and against 10 measured Ehrlich–Schwoebel barriers it is 0.15 eV (120% of their mean size), with 0.68 eV the worst. PBEsol's are 39% and 136%, and RPBE's 30% and 98%. Always guessing the median measured value would err by 18% and 0.05 eV (44%), so both miss our marks. It was noticed afterwards that one measured descent probably counts from a trap at the step's brink. Counted so, r²SCAN+rVV10's median error falls to 0.10 eV (85%), which still misses. Real steps have kinks, at which descent can be easier."], "members": [{"member": "Mg", "note": "Its own record lists a doubt.", "PBEsol": 0.567, "RPBE": 0.521}, {"member": "Al", "note": "Its own record lists a doubt.", "PBEsol": -0.068, "RPBE": -0.12}, {"member": "Ti", "note": "Its own record lists a doubt.", "PBEsol": 0.262, "RPBE": 0.27}, {"member": "Cr", "note": "Its own record lists a doubt, and the adatom is only metastable on the surface.", "PBEsol": 0.305}, {"member": "Mn", "note": "Its own record lists a doubt, and the adatom is only metastable on the surface.", "PBEsol": 0.02, "RPBE": 0.41}, {"member": "Fe", "note": "Its own record lists a doubt, and the adatom is only metastable on the surface.", "PBEsol": -0.045, "RPBE": 0.013}, {"member": "Co", "PBEsol": 0.038, "RPBE": 0.067}, {"member": "Ni", "note": "Its own record lists a doubt.", "PBEsol": 0.153, "RPBE": 0.216}, {"member": "Cu", "PBEsol": 0.285, "RPBE": 0.304}, {"member": "Zn", "note": "Its own record lists a doubt.", "PBEsol": 0.21, "RPBE": 0.291}, {"member": "Zr", "PBEsol": 0.269, "RPBE": 0.321}, {"member": "Nb", "note": "Its own record lists a doubt, and the adatom is only metastable on the surface.", "PBEsol": 0.1, "RPBE": 0.109}, {"member": "Ru", "note": "Its own record lists a doubt.", "PBEsol": -0.045, "RPBE": -0.034}, {"member": "Rh", "note": "Its own record lists a doubt.", "PBEsol": 0.048, "RPBE": 0.131}, {"member": "Pd", "PBEsol": 0.204, "RPBE": 0.264}, {"member": "Ag", "note": "Its own record lists a doubt.", "PBEsol": 0.373, "RPBE": 0.444}, {"member": "Sn", "note": "Its own record lists a doubt, and the adatom is only metastable on the surface.", "PBEsol": 0.002, "RPBE": -0.02}, {"member": "Sb", "note": "Its own record lists a doubt.", "PBEsol": -0.061, "RPBE": -0.045}, {"member": "Hf", "note": "Its own record lists a doubt, and the adatom is only metastable on the surface.", "PBEsol": 0.271, "RPBE": 0.269}, {"member": "Ta", "note": "Its own record lists a doubt, and the adatom is only metastable on the surface.", "PBEsol": 0.065, "RPBE": 0.039}, {"member": "Ir", "PBEsol": -0.032, "RPBE": 0.079}, {"member": "Pt", "note": "Its own record lists a doubt.", "PBEsol": 0.125, "RPBE": 0.223}, {"member": "Au", "note": "Its own record lists a doubt.", "PBEsol": 0.262, "RPBE": 0.312}, {"member": "Bi", "note": "Its own record lists a doubt.", "PBEsol": 0.028, "RPBE": 0.039}], "agreement": {"margin": 0.02, "all methods": {"on_each_member's_sign": {"agree": 19, "disagree": 2, "too_close_to_tell": 3}, "on_each_pair's_order": {"agree": 207, "disagree": 21, "too_close_to_tell": 31}}, "RPBE against PBEsol": {"on_each_member's_sign": {"agree": 19, "disagree": 1, "too_close_to_tell": 3}, "on_each_pair's_order": {"agree": 203, "disagree": 20, "too_close_to_tell": 30}, "mean_difference": 0.0466, "mean_absolute_difference_as_percent_of_the_mean_size": 38.7, "mean_absolute_difference_in_changes_between_members_as_percent_of_their_mean_size": 43.4}}}, {"quantity": "energy at the step's foot, from the terrace, in eV", "methods_and_checks": ["Plane-wave PAW in the DFT code. Sites and paths were searched on a learned potential that was corrected to each member's first method, and were converged in every semilocal one, while any hybrid's values are single points. The steps lie only four to six rows apart, and wider terraces weren't tried. That, the slab's thinness and its k-mesh can each move a small value by a large part of itself. It is negative where the step's foot binds the adatom more strongly than the terrace does. It wasn't checked against measurements."], "members": [{"member": "Mg", "note": "Its own record lists a doubt.", "PBEsol": -0.172, "RPBE": -0.245}, {"member": "Al", "note": "Its own record lists a doubt.", "PBEsol": -0.554, "RPBE": -0.653}, {"member": "Ti", "note": "Its own record lists a doubt.", "PBEsol": -0.842}, {"member": "Cr", "note": "Its own record lists a doubt, and the adatom is only metastable on the surface.", "PBEsol": -0.714, "RPBE": -0.32}, {"member": "Mn", "note": "Its own record lists a doubt, and the adatom is only metastable on the surface.", "PBEsol": -0.932, "RPBE": -0.389}, {"member": "Fe", "note": "Its own record lists a doubt, and the adatom is only metastable on the surface.", "PBEsol": -0.763, "RPBE": -0.596}, {"member": "Co", "PBEsol": -0.557, "RPBE": -0.447}, {"member": "Ni", "note": "Its own record lists a doubt.", "PBEsol": -0.378, "RPBE": -0.344}, {"member": "Cu", "PBEsol": -0.346, "RPBE": -0.322}, {"member": "Zn", "note": "Its own record lists a doubt.", "PBEsol": -0.303, "RPBE": -0.314}, {"member": "Zr", "PBEsol": -0.976}, {"member": "Nb", "note": "Its own record lists a doubt, and the adatom is only metastable on the surface.", "PBEsol": -1.274, "RPBE": -1.065}, {"member": "Mo", "note": "Its own record lists a doubt, and the adatom is only metastable on the surface.", "PBEsol": -1.147, "RPBE": -1.036}, {"member": "Ru", "note": "Its own record lists a doubt.", "PBEsol": -0.705, "RPBE": -0.559}, {"member": "Rh", "note": "Its own record lists a doubt.", "PBEsol": -0.445, "RPBE": -0.305}, {"member": "Pd", "PBEsol": -0.222, "RPBE": -0.21}, {"member": "Ag", "note": "Its own record lists a doubt.", "PBEsol": -0.226, "RPBE": -0.173}, {"member": "Sn", "note": "Its own record lists a doubt, and the adatom is only metastable on the surface.", "PBEsol": -0.577, "RPBE": -0.527}, {"member": "Sb", "note": "Its own record lists a doubt.", "PBEsol": -0.587, "RPBE": -0.563}, {"member": "Hf", "note": "Its own record lists a doubt, and the adatom is only metastable on the surface.", "PBEsol": -1.011}, {"member": "Ta", "note": "Its own record lists a doubt, and the adatom is only metastable on the surface.", "PBEsol": -1.407, "RPBE": -1.219}, {"member": "W", "note": "Its own record lists a doubt, and the adatom is only metastable on the surface.", "PBEsol": -1.34, "RPBE": -1.192}, {"member": "Ir", "PBEsol": -0.562, "RPBE": -0.39}, {"member": "Pt", "note": "Its own record lists a doubt.", "PBEsol": -0.279, "RPBE": -0.236}, {"member": "Au", "note": "Its own record lists a doubt.", "PBEsol": -0.221, "RPBE": -0.173}, {"member": "Bi", "note": "Its own record lists a doubt.", "PBEsol": -0.446, "RPBE": -0.378}]}, {"quantity": "adsorption energy at the step's foot, in eV", "methods_and_checks": ["Plane-wave PAW in the DFT code. Sites and paths were searched on a learned potential that was corrected to each member's first method, and were converged in every semilocal one, while any hybrid's values are single points. The steps lie only four to six rows apart, and wider terraces weren't tried. That, the slab's thinness and its k-mesh can each move a small value by a large part of itself. An adsorption energy is from the clean slab and the free atom, and is negative where the atom binds. Against 26 measured adsorption energies of metal atoms, nearly all on metals, r²SCAN+rVV10's median error is 26% (0.53 eV; always guessing the measured median gives 15%), and it binds too strongly in 21. That misses our mark of 10%."], "members": [{"member": "Mg", "note": "Its own record lists a doubt.", "PBEsol": -2.284, "RPBE": -1.773}, {"member": "Al", "note": "Its own record lists a doubt.", "PBEsol": -4.512, "RPBE": -3.859}, {"member": "Ti", "note": "Its own record lists a doubt.", "PBEsol": -5.799, "RPBE": -4.656}, {"member": "Cr", "note": "Its own record lists a doubt, and the adatom is only metastable on the surface.", "PBEsol": -4.062, "RPBE": -2.964}, {"member": "Mn", "note": "Its own record lists a doubt, and the adatom is only metastable on the surface.", "PBEsol": -4.555, "RPBE": -3.12}, {"member": "Fe", "note": "Its own record lists a doubt, and the adatom is only metastable on the surface.", "PBEsol": -5.948, "RPBE": -4.381}, {"member": "Co", "PBEsol": -6.289, "RPBE": -4.745}, {"member": "Ni", "note": "Its own record lists a doubt.", "PBEsol": -5.969, "RPBE": -4.725}, {"member": "Cu", "PBEsol": -4.225, "RPBE": -3.368}, {"member": "Zn", "note": "Its own record lists a doubt.", "PBEsol": -2.191, "RPBE": -1.455}, {"member": "Zr", "PBEsol": -6.975, "RPBE": -5.687}, {"member": "Nb", "note": "Its own record lists a doubt, and the adatom is only metastable on the surface.", "PBEsol": -7.282, "RPBE": -5.921}, {"member": "Mo", "note": "Its own record lists a doubt, and the adatom is only metastable on the surface.", "PBEsol": -6.607, "RPBE": -5.137}, {"member": "Ru", "note": "Its own record lists a doubt.", "PBEsol": -8.605, "RPBE": -6.894}, {"member": "Rh", "note": "Its own record lists a doubt.", "PBEsol": -8.074, "RPBE": -6.462}, {"member": "Pd", "PBEsol": -5.655, "RPBE": -4.467}, {"member": "Ag", "note": "Its own record lists a doubt.", "PBEsol": -3.516, "RPBE": -2.603}, {"member": "Sn", "note": "Its own record lists a doubt, and the adatom is only metastable on the surface.", "PBEsol": -5.197, "RPBE": -4.265}, {"member": "Sb", "note": "Its own record lists a doubt.", "PBEsol": -5.47, "RPBE": -4.529}, {"member": "Hf", "note": "Its own record lists a doubt, and the adatom is only metastable on the surface.", "PBEsol": -6.947, "RPBE": -5.627}, {"member": "Ta", "note": "Its own record lists a doubt, and the adatom is only metastable on the surface.", "PBEsol": -8.163, "RPBE": -6.654}, {"member": "W", "note": "Its own record lists a doubt, and the adatom is only metastable on the surface.", "PBEsol": -8.037, "RPBE": -6.524}, {"member": "Ir", "PBEsol": -9.791, "RPBE": -8.055}, {"member": "Pt", "note": "Its own record lists a doubt.", "PBEsol": -8.2, "RPBE": -6.831}, {"member": "Au", "note": "Its own record lists a doubt.", "PBEsol": -4.944, "RPBE": -3.865}, {"member": "Bi", "note": "Its own record lists a doubt.", "PBEsol": -4.945, "RPBE": -4.004}], "agreement": {"margin": 0.02, "all methods": {"on_each_member's_sign": {"agree": 26, "disagree": 0}, "on_each_pair's_order": {"agree": 297, "disagree": 26, "too_close_to_tell": 2}}, "RPBE against PBEsol": {"on_each_member's_sign": {"agree": 26, "disagree": 0}, "on_each_pair's_order": {"agree": 315, "disagree": 7, "too_close_to_tell": 3}, "mean_difference": 1.22, "mean_absolute_difference_as_percent_of_the_mean_size": 20.5, "mean_absolute_difference_in_changes_between_members_as_percent_of_their_mean_size": 17.5}}}]}